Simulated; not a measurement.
{"formula": "Ni3Sn4", "space_group": "C2/m", "property": "relaxed structure and ground state", "method": {"name": "rev-vdW-DF2", "program": "VASP 6.6.1", "in_general": "The crystal is relaxed with density functional theory in VASP, a plane-wave PAW code, using rev-vdW-DF2, a nonlocal van der Waals functional, with spin. DFT starts from a learned potential's guess (PET-MAD or PET-OMat) where that lies near the starting structure, and from the starting structure too where the guess goes far. A few collinear magnetic orders are tried wherever a moment survives, and the relaxation keeps the starting symmetry unless such an order lowers it. All this is at 0 K, for perfectly ordered crystals, without zero-point energy, spin–orbit coupling or a Hubbard U. VASP gives the energies, forces and stresses, and our own optimiser moves the atoms and the cell, with the stress corrected for the finite cutoff."}, "structure": {"cell": {"a": 12.251, "b": 4.063, "c": 5.244, "beta": 104.89}, "sites": [["Ni", "2a", 0, 0, 0], ["Ni", "4i", 0.2162, 0, 0.3357], ["Sn", "4i", 0.1715, 0, 0.8123], ["Sn", "4i", 0.4276, 0, 0.6869]], "relaxed_in": "rev-vdW-DF2", "starting_structure": "a measured one from the Crystallography Open Database", "before_relaxation": {"space_group": "C2/m", "cell": {"a": 12.214, "b": 4.06, "c": 5.219, "beta": 105}, "sites": [["Ni", "2a", 0, 0, 0], ["Ni", "4i", 0.2147, 0, 0.3369], ["Sn", "4i", 0.1718, 0, 0.8123], ["Sn", "4i", 0.4286, 0, 0.6864]]}}, "values": {"volume_Å3_per_atom": 18.02, "density_g_per_cm3": 8.57, "formation_energy_eV_per_atom": -0.243, "band_gap_eV": 0.0, "magnetic_order": "none"}, "measured": ["Measured at an unlisted temperature: a = 12.214 Å, b = 4.060 Å, c = 5.219 Å and β = 105.00° (Jeitschko and Jaberg, Acta Crystallographica B 38, 598, 1982; COD 2106093). The relaxed volume is 0.9% larger. In the measured cell, the relaxed fractional coordinates put every atom within 0.03 Å of its measured place."], "notes_on_the_results": {"notes": ["Relaxed Ni₃Sn₄: space group C2/m, 7 atoms in the primitive cell, 18.02 Å³ per atom, 8.57 g/cm³", "Neighbours: Ni1 has 6 Sn (2 at 2.54 and 4 at 2.62 Å) and 2 Ni at 2.78 Å. Ni2 has 3 Ni (2 at 2.66 and 1 at 2.78 Å) and 7 Sn at 2.66 to 2.77 Å. Sn1 has 5 Ni at 2.54 to 2.69 Å and 5 Sn (2 at 3.12, 2 at 3.29 and 1 at 3.37 Å). Sn2 has 5 Ni (2 at 2.62, 2 at 2.67 and 1 at 2.77 Å) and 5 Sn at 2.96 to 3.37 Å.", "Formation energy: −0.243 eV per atom, from ferromagnetic fcc Ni (space group Fm-3m) and grey Sn (space group Fd-3m).", "Magnetism: no moments. No lower state came from starting with parallel spins.", "Band gap (rev-vdW-DF2): none, so it is a metal. The density of states at the Fermi level, averaged over about 0.1 eV, is 0.42 per eV per atom."]}, "run_times": {"this_calculation": ["VASP, rev-vdW-DF2 single point, 5 runs (7 atoms): from 63 s (48 k-points, spin-polarised, light settings) to 4.2 min (392 k-points) on 16 vCPUs, summing to 10 min.", "The learned potential PET-OMat, finite-difference Hessian to precondition DFT's relaxation, 2 runs (7 atoms): 6 s each on 4 vCPUs (AMD EPYC).", "VASP, rev-vdW-DF2 relaxation, 2 runs (7 atoms, 3 steps): 2.9 min (160 k-points) and 7.9 min (392 k-points) on 16 vCPUs (AMD EPYC).", "VASP, rev-vdW-DF2 single point with band energies (7 atoms, 392 k-points, bands at 282 k-points): 5.0 min on 16 vCPUs (AMD EPYC).", "Together these used 7.0 vCPU-hours."]}}